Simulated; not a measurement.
{"formula": "Mn2Sc2O7", "space_group": "Fd-3m", "property": "barrier to an ion's migration", "of": {"ion": "O", "charge": -2, "mechanism": "vacancy", "path": "the easiest"}, "method": {"name": "HSE06 in a supercell, on paths from nudged elastic bands in the learned potential PET-OMat", "program": "The DFT code, with UPET 0.3.1 and ASE 3.30 for the paths", "known_error": "In our tests on 21 barriers of charged defects in insulators, nearly all of them vacancies, HSE06 missed the measured one by 0.16 eV on average and was too low in 17, where r²SCAN missed by 0.13 eV; none of those tests was on a magnet."}, "notes": ["The barrier is the least energy, above the lowest form of one isolated vacancy, at which the hops that were found join into an endless path. The energy to make the vacancy, its binding to other defects, and zero-point motion are left out.", "The potential's own figures come from structures that the learned potential PET-OMat relaxed and DFT didn't. The potential was trained on PBE, and has no notion of charge.", "HSE06 samples the supercell's whole zone with one special k-point.", "An element's sites are numbered in the order in which the structure lists them.", "The search follows a limited number of forms and hops, and can miss a lower path.", "Fixed settings of the search for hops, unless a run says otherwise: BFGS relaxes the defect's forms to 0.015 eV/Å or for 150 steps, whichever comes first. Each hop is first relaxed halfway along, in up to 5 of the roomiest ways past the atoms in between. Only hops that may bear on a barrier, and a few more, get a band, by one of those ways. Another way gets one only if its middle lies below that band's top, so a lower way can be missed. A band starts with 5 to 9 images between its ends, and has springs of 1 eV/Å² and the improved tangent. FIRE moves it to 0.3 eV/Å or for 25 steps, and then, with its top image climbing and looser limits for the others, to 0.04 eV/Å or for 80 steps. A band that passes a resting place is split there. A top image that hasn't settled is then moved on its own, by BFGS. A hop is given up if its ends relax to other places, if over 0.12 eV/Å is left on its top image, or if an atom jumps over 2.2 Å between images. In a larger cell BFGS relaxes each form and saddle to 0.01 eV/Å or for 110 steps, with a saddle kept from moving along its unstable mode, or along its band if none is found. It counts as lost there if its fastest atom's distance to one of its 4 nearest neighbours changes by over 0.3 Å. Any band still running 120 minutes into the search is stopped, and so is any relaxation at 180 minutes.", "Fixed settings of the denser bands in PET-OMat: up to 12 hops that still have no saddle, and may decide the easiest path or the barrier that was asked for, get such bands from two starts, and keep the lower. Those have 7 to 35 images between their ends, whatever number the run has set, and springs of 5 eV/Å². FIRE moves them whole for up to 250 steps, and only then do their top images climb, by BFGS. They are given up 220 minutes into the search, and in this potential the search's other two limits on time are 180 minutes longer than usual.", "Fixed settings of DFT's correction of a hop: it takes up to 10 quasi-Newton steps, which start from the potential's force constants and move no atom over 0.2 Å. They end once the next is predicted to change the energy by under 0.02 eV, or 0.06 after the last that is allowed, and that change is added. A saddle whose first forces reach 0.15 eV/Å (rms) is also tested by a step off it, if any step is left. HSE06 takes its own such steps after the semilocal functional's, from that one's geometry and force constants wherever it has settled the cell.", "The remaining notes are on the crystal's structure and ground state.", "In our tests on oxides, the gap in r²SCAN with a U missed measured ones by 0.5 eV on average, and was about as often too wide as too narrow.", "r²SCAN+U can choose the wrong magnetic order, or give one to a crystal that really has none."], "caution": "Some of these results are doubtful; see the notes after them.", "values": {"barrier_eV": 0.76, "path_crosses_the_crystal": "in all three directions", "hops_calculated_in_DFT": [{"between": "O2 and O2", "length_Å": 2.46, "saddle_above_the_lowest_form_eV": 0.76}], "neighbours_of_the_moving_ion": {"at_the_limiting_saddle": "1 Mn at 1.72 Å and 1 Sc at 2.01 Å", "nearest_other_atom_there": "O at 2.51 Å", "nearest_Mn_there_had_they_not_moved": "1.60 Å", "nearest_Mn_when_it_is_on_its_lattice_site": "2 at 1.88 Å"}, "by_the_learned_potential_alone": {"barrier_without_size_correction_eV": 1.01, "energies_along_the_limiting_hop_without_size_correction_eV": [0.0, 0.23, 0.74, 1.01, 0.85, 0.32, 0.01], "limiting_hop_bows_by_Å": 0.1}}, "structure": {"origin_choice": 2, "cell": {"a": 9.59}, "sites": [["Mn", "16c", 0, 0, 0], ["Sc", "16d", 0.5, 0.5, 0.5], ["O", "8b", 0.375, 0.375, 0.375], ["O", "48f", 0.3351, 0.125, 0.125]], "relaxed_in": "r²SCAN+U (U = 1.7 eV on Mn)", "starting_structure": "a calculated one from the Materials Project"}, "ground_state": {"method": "r²SCAN+U", "program": "dft", "energy_above_hull_meV_per_atom": 0, "magnetic_order": "ferromagnetic"}, "notes_on_the_results": {"notes": ["The supercell has 88 atoms and repeats every 9.6 Å, with the crystal's lattice held. The vacancy is made by removing O²⁻, against a uniform background charge, so no polaron goes with it. The lattice is r²SCAN+U's, and HSE06's own could give another barrier. The potential has no notion of charge, so its own energies may be those of another charge.", "As the potential relaxes it in this supercell, without DFT, the vacancy is lowest at O2. It is 2.32 eV higher at O1.", "The barrier isn't corrected for the strain between the defect and its periodic copies, which is often worth 0.1 eV. The potential's correction, from a cell of 176 atoms (13.6 Å), wasn't applied, since the potential misses HSE06's energy for a form or saddle here by over 0.2 eV. With the larger cell's energies, the potential's own barrier would go from 1.01 to 0.95 eV. No elastic band was run there, and its forms and saddles were only relaxed again, so one of them may have turned into another. By a sum over point charges, the charge's interaction with its copies makes the barrier too high by about 0.5 eV divided by the static permittivity, which wasn't calculated.", "For comparison, r²SCAN+U by the DFT code puts the limiting saddle 0.85 eV above the same form of the vacancy, in the same supercell, where HSE06 has 0.76.", "The supercell's net moment is 48.0 μB with the vacancy at rest, and 48.0 at the saddle. Each was started from one pattern of spins, and other states of the spins or orbitals, which weren't searched, could shift the barrier.", "On the vacancy as r²SCAN+U had relaxed it, HSE06 found forces of 0.15 eV/Å (rms), and took 1 step, which moved atoms by up to 0.02 Å. On the saddle as r²SCAN+U had relaxed it, HSE06 found forces of 0.21 eV/Å (rms), and took 1 step, which moved atoms by up to 0.05 Å.", "Of 4 candidate hops, the potential has a finished band for 2. With no correction for the cell's size, it has the limiting hop's top at 1.01 eV. The lowest hop that this calculation left to the potential is one from O2 to O2, of 2.85 Å along ⟨110⟩, with its top at 0.57 eV. Those with no finished band include one from O2 to O1, of 2.78 Å along ⟨100⟩, whose roughly relaxed middle lies at 2.55 eV.", "To the potential this lattice is squeezed, with a mean pressure of 7.6 GPa, which can shift its own values. PET-OMat learned the oxides and fluorides of Mn with a Hubbard U. PET-OMat takes no spins as input, and learned mostly from parallel ones.", "In the supercell the potential has 1.01 eV for the saddle that limits its own easiest path, and on the same structures, with no atom moved, a second potential, MACE-MPA-0, has 0.99 eV."]}, "run_times": {"this_property": ["PBEsol+U single point (22 atoms, 16 k-points, spin-polarised): 9 s on 4 vCPUs (AMD EPYC).", "HSE06 single point, 7 runs (spin-polarised): from 16 s (22 atoms, 16 k-points) to 2.1 min (87 atoms, 1 k-point, charged cell) on 16 vCPUs (AMD EPYC), summing to 10 min.", "r²SCAN+U single point, 12 runs (spin-polarised): from 11 s (22 atoms, 16 k-points) to 58 s (87 atoms, 1 k-point, charged cell) on 4 vCPUs, summing to 9.4 min.", "The learned potential PET-OMat, relaxations and nudged elastic bands for a vacancy's hops, then single points of the smaller cell in MACE-MPA-0 (87 atoms, at least 2 paths, minima and saddles relaxed again with 175 atoms): 5.3 min on 16 vCPUs (AMD EPYC).", "The learned potential PET-OMat, finite-difference Hessian to precondition DFT's steps, 2 runs (87 atoms): 61 to 86 s each on 4 vCPUs (AMD EPYC).", "Together these used 5.0 vCPU-hours."]}}